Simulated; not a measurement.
{"formula": "SrCo2Sn8", "space_group": "Cccm", "property": "electric field gradients and quadrupole couplings", "method": {"name": "r²SCAN", "program": "dft", "known_error": "In our tests on 74 crystals, 83 quadrupole couplings of various elements lay typically 10% from the measured ones, and within 25% four times in five, though small ones can be far off."}, "notes": ["The gradients are for atoms at rest. Vzz is the tensor's principal value of largest size. A coupling is the size of eQVzz/h, for the isotope's tabulated quadrupole moment Q (Stone, IAEA, INDC(NDS)-0833, 2021). A site's number counts its element's sites in the structure's order.", "Spin–orbit coupling is left out, which can move the gradients at and beside Sn. In our tests it moved some heavy elements' by next to nothing, and Bi's in Bi₂Se₃ by over half.", "The remaining notes are on the crystal's structure and ground state.", "r²SCAN puts the magnetic metals Cr, Fe and Co too low in energy beside many of their compounds, so one that has been made can seem unstable, most of all where that element is among its competing phases. r²SCAN puts grey tin, the reference for Sn, about 0.1 eV per atom too far below white tin, the metal (against the real difference in Mehl et al., arXiv:2010.07168). So a metal's formation energy can be about 0.1 eV too high for each Sn atom, as our fit to measured intermetallics also finds, with a wide scatter. That changes its energy above the hull only where elemental Sn is a competing phase."], "caution": "Some of these results are doubtful; see the notes after them.", "values": {"sites": {"Sr": {"Vzz_1e21_V_per_m2": 3.49, "asymmetry": 0.18, "isotope": "87Sr", "quadrupole_coupling_size_MHz": 25.8, "highest_NQR_line_MHz": 4.28}, "Co": {"Vzz_1e21_V_per_m2": 1.92, "asymmetry": 0.29, "Vzz_axis": "at 80° to its shortest bond (to Sn)", "isotope": "59Co", "quadrupole_coupling_size_MHz": 19.5, "highest_NQR_line_MHz": 4.15}, "Sn1": {"Vzz_1e21_V_per_m2": 10.2, "asymmetry": 0.55}, "Sn2": {"Vzz_1e21_V_per_m2": -23.4, "asymmetry": 0.58}, "Sn3": {"Vzz_1e21_V_per_m2": 20.2, "asymmetry": 0.53}, "Sn4": {"Vzz_1e21_V_per_m2": -19.7, "asymmetry": 0.74}, "Sn5": {"Vzz_1e21_V_per_m2": 21.4, "asymmetry": 0.59}, "Sn6": {"Vzz_1e21_V_per_m2": -17.9, "asymmetry": 0.42}, "Sn7": {"Vzz_1e21_V_per_m2": -13.5, "asymmetry": 0.4}}}, "structure": {"cell": {"a": 10.148, "b": 15.12, "c": 13.883}, "sites": [["Sr", "8l", 0.0514, 0.1639, 0], ["Co", "16m", 0.0768, 0.3549, 0.3293], ["Sn", "4a", 0, 0, 0.25], ["Sn", "4b", 0, 0.5, 0.25], ["Sn", "8h", 0, 0.208, 0.25], ["Sn", "8k", 0.25, 0.25, 0.3942], ["Sn", "8l", 0.0126, 0.5958, 0], ["Sn", "16m", 0.1893, 0.3495, 0.1617], ["Sn", "16m", 0.2302, 0.0429, 0.3874]], "relaxed_in": "r²SCAN", "starting_structure": "a calculated one from the Materials Cloud three-dimensional crystals database, as copied in the data set Massive Atomic Diversity"}, "ground_state": {"method": "r²SCAN", "program": "dft", "energy_above_hull_meV_per_atom": 51, "magnetic_order": "none"}, "notes_on_the_results": {"notes": ["At Co, a coarser mesh of k-points changes the gradient by 10%.", "By Löwdin's projections, Co's d orbitals hold 8.10 electrons, and dxy + dx²−y² − (dxz + dyz)/2 − dz² is +0.02, with z along the axis of Vzz. These counts move charge from anions to cations, so they compare only between sites with like neighbours, and to about 0.03 electron. A positive imbalance makes Vzz more positive, but uneven p orbitals, which aren't counted, often outweigh it.", "At Sr, Sn1, Sn2, Sn3, Sn4, Sn5, Sn6 and Sn7, a coarser mesh of k-points may change the gradient by up to a quarter, or by 0.04 × 10²¹ V/m² where it is small."]}, "run_times": {"this_property": ["r²SCAN single point with electric field gradients, 2 runs (44 atoms): 45 s (48 k-points) and 77 s (96 k-points) on 16 vCPUs (AMD EPYC).", "r²SCAN single point (44 atoms, 96 k-points): 85 s on 16 vCPUs (AMD EPYC).", "Together these used 55 vCPU-minutes."]}}